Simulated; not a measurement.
{"defect": "a vacancy of O", "passivant": "H", "place": "1.4 Å into the amorphous SiO₂ from interface 2, the N face, (000-1), of GaN under SiO₂", "stack": "SiO₂ on the polar faces of GaN", "series": ["the passivants of one O vacancy (at O246, a vacancy of O) in a stack of SiO₂ on the polar faces of GaN, by the passivant"], "model": "The clean cell has 266 atoms and is 11.5 × 11.5 Å in the plane. It repeats 12 Å of GaN and 13 Å of amorphous SiO₂, with no vacuum. In the plane the GaN has r²SCAN's lattice constant (a = 3.184 Å). The film is one small, fully bonded network of about 2.3 g/cm³, which stands in for the glass. Interface 1 has 12 Ga–O bonds to the film. Interface 2 has seven N–Si and four N–Ga bonds to the film, with four Ga atoms in the film beside it. Both faces' bonding was chosen by counting electrons, to fill every bond and to offset the crystal's polarisation. The cell has one threefold Ga atom and three threefold O atoms. The cell is one of 48 networks that were annealed by switching bonds under a model of springs, with six H atoms on chosen sorts of site. The learned potential PET-MAD relaxed the lowest, and r²SCAN chose among eight for a low energy, a clean gap, a small field in the channel and a usual density. The cell was aged until 47 anneals and pushes with PET-MAD proposed nothing that r²SCAN put 0.01 eV lower. r²SCAN then relaxed its atoms and its period. A real interface has many local structures, and this is only one.", "method": "Plane-wave PAW DFT in our DFT code, with waves that fade out about a cutoff of 510 eV and end at 561, the one k-point (¼, ¼, ¼) and 0.01 eV of Gaussian smearing. The meta-GGA r²SCAN and the screened hybrid HSE06 each relaxed all the atoms, at a fixed lattice. The learned potential PET-MAD, which knows no charge, relaxed 48 starts of the bare defect and 88 with the passivant, and proposed their forms. Rough neutral single points, and then the relaxed states' orbitals, suggested which charges could be stable with the Fermi level between about -1.0 and 4.8 eV on HSE06's scale below. No charge past ±4 was tried, nor past ±2 in a cell that differs from the clean one only by an O atom or an added H. r²SCAN relaxed the likeliest forms, and any that were built by rule, with the charge +2, +1 or 0 when bare and +3, +2, +1, 0 or −1 with the passivant. In each charge that the bare defect or the passivated one held, it also relaxed any new form among the lowest two that another learned potential found from those forms and 32 or more distortions. For the bare and the passivated defect that search had two rounds, whose starts and forms are counted together, repeats included. The second had more and other distortions, and handed up to twice as many forms to r²SCAN. At the last, the search also started from lower forms that another search, or a reaction's path, had reached with the same atoms. At the last, one or more charges were also relaxed from the next charge's atoms. HSE06 relaxed the lowest of them, and further starts. Each charge's lowest state was then solved again with a free spin and a search for lower electronic states. A charge counts only if it stays at the defect, and its periodic images are removed by this study's own solution of Komsa and Pasquarello's model for layered dielectrics. The single points are only of the charges that HSE06 holds. So small a cell can't show a shallow level. A layer's band edges are calculated apart, in the same functional on a k-mesh, and lined up by the potential at its inner atoms. They are the bulk material's, and lack a thin layer's confinement, though a monolayer's are those of the lone sheet. A crystal's have r²SCAN's shift from spin–orbit coupling, which nothing else has, and a glass's lie in the tails of its bands. No energy has vibrations or temperature.", "known_errors": "Against 10 measured activation energies of H₂'s reaction with dangling bonds and of the H's loss, with zero-point terms, HSE06 was 0.35 eV off on average (16% of their size). That missed our marks, but beat predicting no change between like cases. The others' mean misses were: HISS 0.36 eV (17%), r²SCAN 0.39 eV (18%). At the Si and Ge of a channel, its barriers counted from H₂ in the gas were on average 0.33 eV too low (21%), and its energies to free an H atom 0.48 eV too high (18%). Some of the measured barriers count from H₂ dissolved in the oxide, which could move that first error by 0.1 eV (6%) either way. Those are all in Si, SiGe, SiC or SiO₂, and no other material's, passivant's or step's energy was checked. r²SCAN's anharmonic X–H stretches were on average 2.6% from 12 measured ones, some of them on free surfaces. That failed our check, as it did no better between like cases than predicting no change. Against 10 measured levels of dangling bonds at Si and SiC under SiO₂, HSE06 was 0.58 eV off on average (28% of the gap). That failed our check, as it did no better between like cases than predicting no change. On Si its +1/0 levels were on average 0.31 eV too low (28%), and its 0/−1 levels 0.13 eV too high (12%). On SiC those of a C adatom over a second-layer C, which may not be the measured centre, were 2.01 eV too high (62%). On the hollow site, which was tried afterwards, its +1/0 level was 0.43 eV too low (13%), and its 0/−1 level 0.92 eV too high (28%). Against 46 measured levels of main-group defects in bulk crystals, placed in the middle of such stacks' channels, HSE06 gave a value for 43, and was 0.13 eV off on average (7% of the gap). That missed our marks, but beat predicting no change between like cases. Against 24 measured levels of transition metals placed likewise, HSE06 was 0.18 eV off on average (13% of the gap). That passed our check. Against 9 measured levels in insulators, which are less surely assigned, HSE06 gave a value for 7, and was 0.54 eV off on average (8% of the insulator's calculated gap), mostly too low. That missed our marks, but beat predicting no change between like cases. Against 36 measured valence offsets at insulators, HSE06 was 0.73 eV off on average (36% of their size), mostly too low. That missed our marks, but beat predicting no change between like cases. HSE06's isotropic hyperfine couplings were a median of 22% from 9 measured ones. That missed our marks, but beat predicting no change between like cases. This stack's HSE06 barrier for holes from GaN into amorphous SiO₂, at its (0001) face, is 1.16 eV (53%) under the median of 4 laboratories' measurements, which span 1.4 eV. This stack's HSE06 barrier for holes from GaN into amorphous SiO₂, at its (000-1) face, is 1.60 eV (60%) under the median of 2 laboratories' measurements, which span 1.1 eV. This stack's HSE06 barrier for electrons from GaN into amorphous SiO₂, at its (0001) face, is 0.31 eV (11%) over one laboratory's measurement. This stack's HSE06 barrier for electrons from GaN into amorphous SiO₂, at its (000-1) face, is 1.10 eV (52%) over one laboratory's measurement. A 4×4 k-mesh moved r²SCAN's formation energies of seven defects by up to 0.03 eV (about 1%) in a stack on Si that is 12 Å wide, and a Si vacancy's by 0.18 eV (about 5%) in one of 11 Å. The search for forms had one round unless the method says two, and it can miss a lower one, above all in a glass. After one round, a harder search put some charge over 0.1 eV lower in r²SCAN in 18 of 70 random defects, by 0.55 eV on average (19% of those formation energies) and up to 1.3. After two, a third round did so in 8 of 50 others, by 0.47 eV on average (23% of those formation energies) and up to 1.0. A state with fewer than two unpaired electrons had our DFT code's light search for lower electronic states, and its standard one lowered none of 180 such states. In 139 defects, VASP's r²SCAN levels on the same structures differed by 0.02 eV on average (0.8% of the first layer's HSE06 gap). In 73 cases drawn at random, a wider search from another seed found a passivated form over 0.1 eV lower in r²SCAN for 21, by up to 3.44 eV (74% of its binding energy). In 69 cases, VASP's r²SCAN binding energy on the same structures differed by 0.03 eV on average (0.5%).", "notes": ["In HSE06's charge +3 the passivant has left the vacancy's neighbours, and bonds only to O249. That charge's energies and levels are those of the open vacancy with the passivant beside it.", "In HSE06's charge +2 the passivant has left the vacancy's neighbours, and bonds only to N6. That charge's energies and levels are those of the open vacancy with the passivant beside it.", "In HSE06's charge +1 the passivant has left the vacancy's neighbours, and bonds only to N6. That charge's energies and levels are those of the open vacancy with the passivant beside it.", "The lone interstitial: In HSE06's charge +1 it brings the new bond O158–H267.", "At a level outside the gap of GaN, one of the two charges would in time give its carrier to those bands. It stays at the defect here, since this thin cell's gap is wider or its own atoms hold it.", "Bare: In HSE06 these atoms have left their sites in the clean stack, by up to 2.0 Å: in charge +2, O158. The energies and levels of such a charge include that rearrangement.", "Bare: In HSE06's charge +2 the stack has rebonded well beyond the defect, and an atom over 5 Å away has moved by over 1 Å. Its energy and levels include that rearrangement.", "Bare: The defect may have further levels in its own layer's wider gap, since a charge whose orbital lies in the bands of GaN can't be kept on it here.", "With the passivant: In r²SCAN charge +3 lies 0.89 eV lower, by its relaxation alone, once the defect has moved to a site nearby, which isn't counted here.", "With the passivant: In r²SCAN charge +2 lies 1.13 eV lower, by its relaxation alone, once the defect has moved to a site nearby, which isn't counted here.", "With the passivant: In r²SCAN charge +1 lies 0.75 eV lower, by its relaxation alone, once the defect has moved to a site nearby, which isn't counted here.", "With the passivant: In HSE06 these atoms have left their sites in the clean stack, by up to 2.0 Å: in charge +3, O158. The energies and levels of such a charge include that rearrangement.", "With the passivant: The defect may have further levels in its own layer's wider gap, since a charge whose orbital lies in the bands of GaN can't be kept on it here.", "With the passivant: In charge −1 it lies 2.5 Å into the amorphous SiO₂ from interface 2, the N face, (000-1), of GaN under SiO₂.", "Bare: In a separate study of the same states, a cell of twice the area moved HSE06's level +2/+1 by +0.43 eV (13% of the gap). So the levels aren't converged to better than that."], "conventions": "Edges, levels and orbitals count from each functional's own valence edge of GaN, where that layer comes nearest to the bare defect, though a lone interstitial inside that layer counts from the edge at its own place. A built-in field makes that edge vary with depth, which moves any energy that changes the charge. A binding energy is what it takes to remove the passivant, and a reaction energy is negative where passivation gives energy off. An energy at an edge or at mid-gap has the Fermi level there in GaN, and each defect in its lowest held charge. Atoms keep their numbers in the clean stack, added ones follow those, and z runs across the layers. Each near atom is at its periodic image nearest the defect, so a bond may cross the cell's edge. An IAO charge is an atom's charge in our DFT code's intrinsic atomic orbitals.", "band_edges_eV": {"HSE06": {"GaN": {"valence": 0.0, "conduction": 3.21}, "amorphous SiO₂": {"valence": -1.05, "conduction": 6.42}}, "HISS": {"GaN": {"valence": 0.0, "conduction": 4.06}, "amorphous SiO₂": {"valence": -1.29, "conduction": 7.25}}, "TASK": {"GaN": {"valence": 0.0, "conduction": 3.11}, "amorphous SiO₂": {"valence": -0.88, "conduction": 7.61}}, "r²SCAN": {"GaN": {"valence": 0.0, "conduction": 2.36}, "amorphous SiO₂": {"valence": -0.76, "conduction": 5.61}}, "G₀W₀ from HSE06, in the bulk crystal, on HSE06's scale, with no like correction to the defect's levels": {"known_error": "G₀W₀'s edges aren't shown to be better than the hybrids'. It has no vertex terms or vibrations, its gap of Si is 1.41 eV, or 26% over the 1.12 measured at room temperature, and a start from r²SCAN made seven crystals' gaps 6 to 15% narrower.", "GaN": {"valence": -0.8, "conduction": 3.11}}}, "binding_energy_eV": {"against a free H atom": {"with both in charge +1": {"HSE06": 3.87, "HISS": 4.08, "r²SCAN": 3.84}, "with both in charge 0": {"HSE06": 1.05, "HISS": 1.09, "r²SCAN": 1.27}, "at the conduction edge": {"HSE06": 1.93, "HISS": 1.58, "r²SCAN": 2.2}}, "against interstitial H, as found at one place 3.9 Å into the amorphous SiO₂": {"at the conduction edge, where HSE06 gives that the charge +1": {"HSE06": -0.06, "r²SCAN": -0.07}}}, "effect on the gap of GaN": {"bare, it has a deep level in the gap; with the passivant, it has a deep level in the gap, but in charge +3 and +1 the passivant has left the vacancy": ["HSE06", "HISS", "TASK", "r²SCAN"]}, "lowest_held_charges_as_the_Fermi_level_rises_through_that_gap": {"bare": {"HSE06": ["+2", "0"], "HISS": ["+2", "0"], "TASK": ["+2", "0"], "r²SCAN": ["+2", "0"]}, "passivated": {"HSE06": ["+3", "+1"], "HISS": ["+3", "+1"], "TASK": ["+3", "+1"], "r²SCAN": ["+3", "+1"]}}, "charge_transition_levels_eV": {"bare": {"+2/0": {"HSE06": 2.5, "HISS": 2.82, "TASK": 2.19, "r²SCAN": 1.9}, "+1/0, which are never the lowest together in HSE06": {"HSE06": 1.28, "HISS": 1.56, "TASK": 0.87, "r²SCAN": 0.72}}, "passivated": {"+3/+2, which are never the lowest together in HSE06": {"HSE06": 2.65, "HISS": 2.81, "TASK": 2.11, "r²SCAN": 2.01}, "+3/+1": {"HSE06": 1.78, "HISS": 2.01, "TASK": 1.33, "r²SCAN": 1.2}, "+2/+1, which are never the lowest together in HSE06": {"HSE06": 0.91, "HISS": 1.21, "TASK": 0.56, "r²SCAN": 0.39}, "+1/0, which are never the lowest together in HSE06": {"HSE06": 4.09, "HISS": 4.54, "TASK": 3.71, "r²SCAN": 3.29}, "+1/−1": {"HSE06": 3.66, "HISS": 4.1, "TASK": 3.13, "r²SCAN": 2.99}, "0/−1, which are never the lowest together in HSE06": {"HSE06": 3.23, "HISS": 3.66, "TASK": 2.54, "r²SCAN": 2.7}}}, "agreement_of_the_functionals": {"spread_of_the_binding_energy_at_mid-gap": "0.14 eV, or 7% of HSE06's binding energy", "all_give_the_reaction_with_the_elements_one_sign": true}, "bare_at_mid-gap_in_HSE06": [{"charge": "+2", "net_spin_moment_mu_B": 0, "atoms": [{"atom": "Si206", "bonds_angstrom": {"O160": 1.597, "O255": 1.644, "O251": 1.659, "N11": 1.776}, "bond_angles_degrees": [89.6, 103.5, 105.1, 105.5, 115.2, 137.6], "iao_charge": 1.73, "iao_charge_in_the_clean_stack": 1.72}, {"atom": "Si209", "bonds_angstrom": {"O162": 1.571, "O170": 1.59, "O213": 1.67, "N5": 1.802}, "bond_angles_degrees": [105.9, 107.6, 108.5, 109.5, 110.4, 114.9], "iao_charge": 1.7, "iao_charge_in_the_clean_stack": 1.71}, {"atom": "Si192", "bonds_angstrom": {"O253": 1.591, "O251": 1.64, "O172": 1.732, "N13": 1.79}, "bond_angles_degrees": [91.5, 103.6, 109.1, 111.5, 117.5, 119.3], "iao_charge": 1.71, "iao_charge_in_the_clean_stack": 1.73}, {"atom": "O255", "bonds_angstrom": {"Si208": 1.625, "Si206": 1.644}, "bond_angles_degrees": [127.8], "iao_charge": -0.9, "iao_charge_in_the_clean_stack": -0.91}, {"atom": "Si205", "bonds_angstrom": {"O216": 1.575, "O167": 1.591, "O158": 1.738, "N1": 1.745}, "bond_angles_degrees": [101.9, 106.0, 107.5, 111.8, 111.9, 116.5], "iao_charge": 1.72, "iao_charge_in_the_clean_stack": 1.73}, {"atom": "O213", "bonds_angstrom": {"Si186": 1.636, "Si209": 1.67}, "bond_angles_degrees": [127.8], "iao_charge": -0.91, "iao_charge_in_the_clean_stack": -0.91}], "distances_across_the_defect_angstrom": {"Si206–Si209": 4.12}, "new_bonds_angstrom": {"O158–Si205": 1.74, "O172–Si192": 1.73, "Si206–O255": 1.64, "Si209–O213": 1.67}, "broken_bonds_angstrom": {"Si192–O255": 2.55, "Si205–O213": 3.25}, "largest_move_of_a_host_atom_angstrom": {"within 5 Å": 2.31, "beyond": 2.03}, "included_correction_for_periodic_images_eV": 0.63}], "passivated_in_HSE06": [{"charge": "+3", "net_spin_moment_mu_B": 0, "atoms": [{"atom": "H267", "bonds_angstrom": {"O249": 1.037}, "iao_charge": 0.4}, {"atom": "Si206", "bonds_angstrom": {"O255": 1.628, "O160": 1.638, "O251": 1.652, "N11": 1.759}, "bond_angles_degrees": [90.7, 102.9, 105.4, 106.4, 116.1, 134.9], "iao_charge": 1.73, "iao_charge_in_the_clean_stack": 1.72}, {"atom": "Si209", "bonds_angstrom": {"O162": 1.579, "O170": 1.591, "O213": 1.668, "N5": 1.794}, "bond_angles_degrees": [106.4, 107.4, 107.8, 110.1, 111.6, 113.4], "iao_charge": 1.7, "iao_charge_in_the_clean_stack": 1.71}, {"atom": "Si192", "bonds_angstrom": {"O253": 1.591, "O251": 1.644, "O172": 1.72, "N13": 1.784}, "bond_angles_degrees": [91.3, 104.1, 110.1, 111.0, 117.8, 118.5], "iao_charge": 1.71, "iao_charge_in_the_clean_stack": 1.73}, {"atom": "O255", "bonds_angstrom": {"Si208": 1.623, "Si206": 1.628}, "bond_angles_degrees": [130.0], "iao_charge": -0.89, "iao_charge_in_the_clean_stack": -0.91}, {"atom": "Si205", "bonds_angstrom": {"O167": 1.585, "O216": 1.585, "N1": 1.738, "O158": 1.742}, "bond_angles_degrees": [100.2, 103.7, 108.5, 111.9, 114.0, 117.2], "iao_charge": 1.72, "iao_charge_in_the_clean_stack": 1.73}, {"atom": "O213", "bonds_angstrom": {"Si186": 1.637, "Si209": 1.668}, "bond_angles_degrees": [128.4], "iao_charge": -0.91, "iao_charge_in_the_clean_stack": -0.91}], "distances_across_the_defect_angstrom": {"Si206–Si209": 4.08}, "new_bonds_angstrom": {"O158–Si205": 1.74, "O172–Si192": 1.72, "Si206–O255": 1.63, "Si209–O213": 1.67, "O249–H267": 1.04}, "broken_bonds_angstrom": {"Si192–O255": 2.6, "Si205–O213": 3.3}, "largest_move_of_a_host_atom_angstrom": {"within 5 Å": 2.38, "beyond": 0.47}, "included_correction_for_periodic_images_eV": 1.38, "near_atoms_angstrom": {"Si209": [-0.14, -0.21, 0.1], "O170": [1.28, 0.16, -0.51], "O162": [-1.32, 0.66, -0.5], "N5": [-0.07, 0.1, 1.86], "O213": [-0.37, -1.83, -0.19], "Si186": [0.63, -2.88, -0.96], "Ga18": [-0.5, -1.6, 2.71], "H175": [-2.21, -2.15, 1.06], "H176": [0.9, -2.88, 1.24], "O171": [2.15, -2.49, -0.59], "O251": [3.33, 1.42, -0.43], "N6": [-0.97, 3.2, 1.6], "N2": [-2.26, -2.1, 2.08], "H267": [0.39, 3.46, -1.34], "Si179": [-1.54, 3.4, -0.13], "N4": [0.85, -2.88, 2.24], "O249": [-0.6, 3.33, -1.64], "N11": [2.21, 2.53, 1.78], "Si206": [2.61, 2.81, 0.09], "O160": [1.44, 3.8, -0.5], "O158": [0.31, -4.43, -0.19], "O172": [4.8, -0.48, -0.24], "O167": [-2.52, -4.16, -0.3], "Si192": [4.91, 1.23, -0.04], "Si205": [-1.28, -4.97, 0.27], "O216": [-1.66, 4.99, -0.22], "O255": [3.97, 3.65, -0.19], "N1": [-1.33, -5.1, 2.0], "N13": [5.21, 1.63, 1.67], "O253": [-5.47, 1.67, -1.11], "Si208": [4.36, 5.17, 0.22]}}, {"charge": "+2", "net_spin_moment_mu_B": 1, "atoms": [{"atom": "H267", "bonds_angstrom": {"N6": 1.016}, "iao_charge": 0.31}, {"atom": "Si206", "bonds_angstrom": {"O160": 1.576, "O251": 1.652, "O255": 1.664, "N11": 1.767}, "bond_angles_degrees": [88.8, 106.4, 107.8, 108.9, 111.3, 131.7], "iao_charge": 1.72, "iao_charge_in_the_clean_stack": 1.72}, {"atom": "Si209", "bonds_angstrom": {"O162": 1.587, "O170": 1.592, "N5": 1.811}, "bond_angles_degrees": [108.4, 111.3, 111.6], "iao_charge": 1.31, "iao_charge_in_the_clean_stack": 1.71}, {"atom": "N6", "bonds_angstrom": {"H267": 1.016, "Ga21": 1.941, "Ga24": 1.941, "Ga22": 1.946}, "bond_angles_degrees": [104.5, 107.0, 108.5, 110.0, 112.5, 113.8], "iao_charge": -0.82, "iao_charge_in_the_clean_stack": -0.87}, {"atom": "Si179", "bonds_angstrom": {"O164": 1.578, "O216": 1.603, "O249": 1.627, "O212": 1.774}, "bond_angles_degrees": [86.9, 104.8, 109.3, 113.7, 118.8, 119.9], "iao_charge": 1.79, "iao_charge_in_the_clean_stack": 1.71}, {"atom": "Ga136", "bonds_angstrom": {"N129": 1.875, "N121": 1.909, "N122": 1.909}, "bond_angles_degrees": [113.0, 117.0, 118.6], "iao_charge": 0.97, "iao_charge_in_the_clean_stack": 0.96}, {"atom": "O153", "bonds_angstrom": {"Si185": 1.629, "Ga150": 1.854}, "bond_angles_degrees": [115.0], "iao_charge": -0.85, "iao_charge_in_the_clean_stack": -0.81}, {"atom": "Si192", "bonds_angstrom": {"O253": 1.607, "O251": 1.652, "O172": 1.712, "N13": 1.804}, "bond_angles_degrees": [89.4, 102.9, 108.6, 111.7, 119.2, 119.4], "iao_charge": 1.7, "iao_charge_in_the_clean_stack": 1.73}], "distances_across_the_defect_angstrom": {"Si206–Si209": 4.03}, "new_bonds_angstrom": {"N6–H267": 1.02, "Ga169–O251": 2.29, "O172–Si192": 1.71, "Si179–O212": 1.77, "Si206–O255": 1.66}, "broken_bonds_angstrom": {"N6–Si179": 3.59, "Ga136–O153": 2.81, "Si192–O255": 2.38}, "largest_move_of_a_host_atom_angstrom": {"within 5 Å": 1.36, "beyond": 0.58}, "hirshfeld_spins": {"Si209": 0.52, "N5": 0.08, "O170": 0.08}, "hyperfine_couplings_MHz": [{"atom": "Si209", "isotope": "Si-29", "isotropic": -697.3, "principal_values": [-800.2, -645.9, -645.7]}, {"atom": "O162", "isotope": "O-17", "isotropic": -37.6, "principal_values": [-64.6, -24.9, -23.4]}, {"atom": "O170", "isotope": "O-17", "isotropic": -32.1, "principal_values": [-60.1, -18.9, -17.4]}, {"atom": "N5", "isotope": "N-14", "isotropic": 49.8, "principal_values": [46.1, 46.5, 57.0]}], "localised_orbitals": [{"eV": 1.16, "spin": "up", "filling": 1.0, "share_on_the_near_atoms": 0.78, "largest_shares": {"Si209": 0.44, "O162": 0.1, "O170": 0.1, "N5": 0.09}}], "included_correction_for_periodic_images_eV": 0.56}, {"charge": "+1", "net_spin_moment_mu_B": 0, "atoms": [{"atom": "H267", "bonds_angstrom": {"N6": 1.015}, "iao_charge": 0.3}, {"atom": "Si206", "bonds_angstrom": {"O160": 1.578, "O251": 1.673, "N11": 1.796, "Si209": 2.352}, "bond_angles_degrees": [100.6, 103.0, 105.0, 108.4, 118.3, 119.6], "iao_charge": 1.25, "iao_charge_in_the_clean_stack": 1.72}, {"atom": "Si209", "bonds_angstrom": {"O170": 1.595, "O162": 1.595, "N5": 1.816, "Si206": 2.352}, "bond_angles_degrees": [97.2, 99.9, 106.8, 111.2, 113.8, 126.8], "iao_charge": 1.32, "iao_charge_in_the_clean_stack": 1.71}, {"atom": "N6", "bonds_angstrom": {"H267": 1.015, "Ga22": 1.935, "Ga24": 1.946, "Ga21": 1.947}, "bond_angles_degrees": [104.7, 106.4, 108.2, 111.3, 112.3, 113.4], "iao_charge": -0.82, "iao_charge_in_the_clean_stack": -0.87}, {"atom": "Si179", "bonds_angstrom": {"O164": 1.575, "O216": 1.597, "O249": 1.633, "O212": 1.781}, "bond_angles_degrees": [86.3, 104.3, 110.4, 114.5, 117.2, 120.4], "iao_charge": 1.79, "iao_charge_in_the_clean_stack": 1.71}], "distances_across_the_defect_angstrom": {"Si206–Si209": 2.35}, "new_bonds_angstrom": {"N6–H267": 1.02, "Si179–O212": 1.78, "Si206–Si209": 2.35}, "broken_bonds_angstrom": {"N6–Si179": 3.58}, "largest_move_of_a_host_atom_angstrom": {"within 5 Å": 1.31, "beyond": 0.51}, "localised_orbitals": [{"eV": 0.1, "spin": "both", "filling": 1.0, "share_on_the_near_atoms": 0.84, "largest_shares": {"Si206": 0.2, "O170": 0.18, "Si209": 0.17, "O160": 0.08}}], "included_correction_for_periodic_images_eV": 0.11}, {"charge": "0", "net_spin_moment_mu_B": 1, "atoms": [{"atom": "H267", "bonds_angstrom": {"Si209": 1.478}, "iao_charge": -0.2}, {"atom": "Si206", "bonds_angstrom": {"O160": 1.583, "O251": 1.668, "N11": 1.817}, "bond_angles_degrees": [101.9, 108.3, 113.0], "iao_charge": 1.31, "iao_charge_in_the_clean_stack": 1.72}, {"atom": "Si209", "bonds_angstrom": {"H267": 1.478, "O162": 1.583, "O170": 1.608, "N5": 1.81}, "bond_angles_degrees": [103.0, 108.7, 108.7, 109.1, 110.2, 116.3], "iao_charge": 1.46, "iao_charge_in_the_clean_stack": 1.71}], "distances_across_the_defect_angstrom": {"Si206–Si209": 3.23}, "new_bonds_angstrom": {"Si209–H267": 1.48}, "largest_move_of_a_host_atom_angstrom": {"within 5 Å": 0.76, "beyond": 0.11}, "hirshfeld_spins": {"Si206": 0.49, "O170": 0.11, "O160": 0.08}, "hyperfine_couplings_MHz": [{"atom": "Si206", "isotope": "Si-29", "isotropic": -1132.5, "principal_values": [-1238.0, -1080.4, -1079.0]}, {"atom": "Ga27", "isotope": "Ga-69", "isotropic": 193.1, "principal_values": [186.1, 186.8, 206.4]}, {"atom": "O170", "isotope": "O-17", "isotropic": -98.6, "principal_values": [-132.7, -81.6, -81.3]}, {"atom": "O160", "isotope": "O-17", "isotropic": -76.2, "principal_values": [-100.5, -65.0, -63.2]}], "localised_orbitals": [{"eV": 2.43, "spin": "up", "filling": 1.0, "share_on_the_near_atoms": 0.87, "largest_shares": {"Si206": 0.45, "O170": 0.14, "O160": 0.09, "N11": 0.08}}], "included_correction_for_periodic_images_eV": 0.0}, {"charge": "−1", "net_spin_moment_mu_B": 0, "atoms": [{"atom": "H267", "bonds_angstrom": {"Si209": 1.482}, "iao_charge": -0.17}, {"atom": "Si206", "bonds_angstrom": {"O160": 1.582, "O251": 1.677, "N11": 1.819, "Si209": 2.397}, "bond_angles_degrees": [96.2, 100.4, 104.8, 113.5, 113.9, 126.8], "iao_charge": 1.19, "iao_charge_in_the_clean_stack": 1.72}, {"atom": "Si209", "bonds_angstrom": {"H267": 1.482, "O170": 1.606, "O162": 1.617, "Si206": 2.397}, "bond_angles_degrees": [94.6, 102.3, 107.4, 107.5, 114.7, 128.3], "iao_charge": 1.14, "iao_charge_in_the_clean_stack": 1.71}, {"atom": "N5", "bonds_angstrom": {"Ga23": 1.835, "Ga18": 1.837, "Ga21": 1.84}, "bond_angles_degrees": [112.9, 115.8, 118.4], "iao_charge": -0.93, "iao_charge_in_the_clean_stack": -0.92}], "distances_across_the_defect_angstrom": {"Si206–Si209": 2.4}, "new_bonds_angstrom": {"Si206–Si209": 2.4, "Si209–H267": 1.48}, "broken_bonds_angstrom": {"N5–Si209": 3.18}, "largest_move_of_a_host_atom_angstrom": {"within 5 Å": 1.22, "beyond": 0.13}, "localised_orbitals": [{"eV": 1.23, "spin": "both", "filling": 1.0, "share_on_the_near_atoms": 0.79, "largest_shares": {"N5": 0.44, "O162": 0.12}}, {"eV": 1.47, "spin": "both", "filling": 1.0, "share_on_the_near_atoms": 0.88, "largest_shares": {"Si206": 0.2, "N5": 0.17, "Si209": 0.13, "O170": 0.11}}], "included_correction_for_periodic_images_eV": 0.06}], "hydrogen's_vibrations_in_r²SCAN": {"charge": "+3", "stretches_with_only_that_bond's_atoms_moving_per_cm": [{"bond": "O249–H267", "length_angstrom": 1.042, "with_H": {"harmonic": 2329, "anharmonic_fundamental": 1786}, "with_D": {"harmonic": 1696, "anharmonic_fundamental": 1389}}], "harmonic_modes_of_its_H_with_all_other_atoms_held_per_cm": [979, 1270, 2299], "their_zero_point_energy_eV": {"H": 0.282, "D": 0.199}}, "higher_forms_with_the_passivant": {"charge +3": {"r²SCAN": [{"eV_higher": 0.17, "net_spin_moment_mu_B": 0, "new_bonds_angstrom": {"O158–Si205": 1.74, "O162–H267": 0.98, "Ga169–O251": 2.26, "O172–Si192": 1.73, "Si206–O255": 1.64, "Si209–O213": 1.64}, "broken_bonds_angstrom": {"Si192–O255": 2.55, "Si205–O213": 3.26}}, {"eV_higher": 0.33, "net_spin_moment_mu_B": 0, "new_bonds_angstrom": {"O158–Si205": 1.76, "Ga169–O251": 2.29, "O170–H267": 0.97, "O172–Si192": 1.75, "Si206–O255": 1.64, "Si209–O213": 1.64}, "broken_bonds_angstrom": {"Si192–O255": 2.48, "Si205–O213": 3.25}}, {"eV_higher": 0.48, "net_spin_moment_mu_B": 0, "new_bonds_angstrom": {"N6–H267": 1.02, "Ga169–O251": 2.3, "O172–Si192": 1.73, "Si179–O212": 1.75, "Si206–O255": 1.66}, "broken_bonds_angstrom": {"N6–Si179": 3.58, "Si192–O255": 2.34}}, {"eV_higher": 1.16, "net_spin_moment_mu_B": 0, "new_bonds_angstrom": {"O160–H267": 1.34, "O172–Si192": 1.73, "Si206–O255": 1.64, "O249–H267": 1.06}, "broken_bonds_angstrom": {"Si192–O255": 2.41}}]}, "charge +2": {"HSE06": [{"eV_higher": 0.04, "net_spin_moment_mu_B": 1, "new_bonds_angstrom": {"N6–H267": 1.02, "O172–Si192": 1.73, "Si179–O212": 1.77, "Si206–O255": 1.68}, "broken_bonds_angstrom": {"N6–Si179": 3.58, "Si192–O255": 2.32}}], "r²SCAN": [{"eV_higher": 0.14, "net_spin_moment_mu_B": 1, "new_bonds_angstrom": {"N6–H267": 1.02, "Si179–O212": 1.77}, "broken_bonds_angstrom": {"N6–Si179": 3.58}}, {"eV_higher": 0.39, "net_spin_moment_mu_B": 1, "new_bonds_angstrom": {"O160–H267": 1.35, "O172–Si192": 1.72, "Si206–O255": 1.64, "O249–H267": 1.06}, "broken_bonds_angstrom": {"Si192–O255": 2.45}}, {"eV_higher": 0.5, "net_spin_moment_mu_B": 1, "new_bonds_angstrom": {"O160–H267": 1.32, "O172–Si192": 1.71, "Si206–O255": 1.64, "O249–H267": 1.08}, "broken_bonds_angstrom": {"Si192–O255": 2.46}}]}, "charge +1": {"HSE06": [{"eV_higher": 0.07, "net_spin_moment_mu_B": 0, "new_bonds_angstrom": {"O172–Si192": 1.74, "Si206–O255": 1.66, "Si209–H267": 1.48}, "broken_bonds_angstrom": {"Si192–O255": 2.36}}], "r²SCAN": [{"eV_higher": 0.23, "net_spin_moment_mu_B": 0, "new_bonds_angstrom": {"O160–H267": 1.03, "Si206–Si209": 2.38}}, {"eV_higher": 0.29, "net_spin_moment_mu_B": 0, "new_bonds_angstrom": {"O170–Si206": 1.77, "Si209–H267": 1.47}}, {"eV_higher": 0.37, "net_spin_moment_mu_B": 0, "new_bonds_angstrom": {"Si206–H267": 1.58, "Si209–H267": 1.65}}, {"eV_higher": 0.44, "net_spin_moment_mu_B": 0, "new_bonds_angstrom": {"O162–H267": 0.97, "Si206–Si209": 2.38}}, {"eV_higher": 0.56, "net_spin_moment_mu_B": 0, "new_bonds_angstrom": {"O164–H267": 0.97, "Si206–Si209": 2.37}}, {"eV_higher": 1.92, "net_spin_moment_mu_B": 0, "new_bonds_angstrom": {"O162–Si179": 1.84, "Ga169–O251": 2.02, "O170–Si206": 1.87, "O172–Si192": 1.67, "Si206–O255": 1.78, "O249–H267": 1.04}, "broken_bonds_angstrom": {"Ga169–O172": 2.62, "Si192–O255": 2.37}}, {"eV_higher": 2.16, "net_spin_moment_mu_B": 0, "new_bonds_angstrom": {"N6–H267": 1.02, "Ga169–O251": 2.28, "O172–Si192": 1.69, "Si179–O212": 1.81, "Si206–O255": 1.67}, "broken_bonds_angstrom": {"N6–Si179": 3.57, "Ga136–O153": 2.82, "Ga169–O172": 2.36, "Si192–O255": 2.43}}]}, "charge 0": {"HSE06": [{"eV_higher": 0.24, "net_spin_moment_mu_B": 1, "new_bonds_angstrom": {"Si206–H267": 1.45}}], "r²SCAN": [{"eV_higher": 0.23, "net_spin_moment_mu_B": 1, "new_bonds_angstrom": {"Si206–H267": 1.45}}, {"eV_higher": 1.46, "net_spin_moment_mu_B": 1, "new_bonds_angstrom": {"Si206–Si209": 2.4, "Si209–H267": 1.48}, "broken_bonds_angstrom": {"N5–Si209": 3.16}}]}, "charge −1": {"HSE06": [{"eV_higher": 0.33, "net_spin_moment_mu_B": 0, "new_bonds_angstrom": {"O162–Si179": 1.84, "Si206–Si209": 2.46, "Si209–H267": 1.54}, "broken_bonds_angstrom": {"Ga136–O153": 2.79}}], "r²SCAN": [{"eV_higher": 0.36, "net_spin_moment_mu_B": 0, "new_bonds_angstrom": {"O162–Si179": 1.84, "Si206–Si209": 2.47, "Si209–H267": 1.54}}, {"eV_higher": 0.88, "net_spin_moment_mu_B": 0, "new_bonds_angstrom": {"Si209–H267": 1.48}, "broken_bonds_angstrom": {"N11–Si206": 3.61}}]}}, "run_times": ["r²SCAN relaxation in our DFT code, 42 runs (265 to 267 atoms): 59 to 812 s each on 16 vCPUs (AMD EPYC, Intel Xeon).", "search of the defect's forms with the learned potential PET-MAD, 6 runs (265 to 267 atoms): 347 to 680 s each on 16 vCPUs (AMD EPYC, Intel Xeon).", "r²SCAN single point with a search for lower states in our DFT code, 9 runs (265 to 267 atoms): 171 to 485 s each on 16 vCPUs (AMD EPYC, Intel Xeon).", "r²SCAN rough single points on the proposed forms in our DFT code, 10 runs (265 to 267 atoms): 58 to 234 s each on 16 vCPUs (AMD EPYC, AMD EPYC 9755, Intel Xeon).", "relaxations with a learned potential, and not DFT, 23 runs (265 to 267 atoms): 4 to 16 s each on one shared H100.", "HSE06 relaxation in our DFT code, 5 runs (265 to 267 atoms): 367 to 536 s each on 16 vCPUs (AMD EPYC, Intel Xeon).", "HSE06 single point with a search for lower states in our DFT code, 7 runs (265 to 267 atoms): 36 to 69 s each on one H200.", "HSE06 relaxation in our DFT code, 3 runs (265 to 267 atoms): 599 to 793 s each on 32 vCPUs (Intel Xeon).", "r²SCAN relaxation in our DFT code, 55 runs (266 atoms): 11 to 37 s each on one H100.", "r²SCAN single point with a search for lower states in our DFT code, 7 runs (266 atoms): 12 to 31 s each on one H100.", "HSE06 relaxation in our DFT code, 11 runs (266 atoms): 17 to 39 s each on one H100.", "HSE06 single point with a search for lower states in our DFT code, 5 runs (266 atoms): 39 to 89 s each on one H100.", "HSE06 single point with a search for lower states in our DFT code (266 atoms): 1,983 s on 32 vCPUs (Intel Xeon).", "HISS single point with a search for lower states in our DFT code, 4 runs (265 to 266 atoms): 51 to 93 s each on one H200.", "TASK single point with a search for lower states in our DFT code, 4 runs (265 to 266 atoms): 142 to 321 s each on 16 vCPUs (AMD EPYC, Intel Xeon).", "HISS single point with a search for lower states in our DFT code, 4 runs (266 atoms): 54 to 90 s each on one H100.", "HISS single point with a search for lower states in our DFT code (266 atoms): 1,252 s on 32 vCPUs (AMD EPYC).", "TASK single point with a search for lower states in our DFT code, 5 runs (266 atoms): 13 to 21 s each on one H100.", "r²SCAN displacements of hydrogen in our DFT code (266 atoms): 840 s on 16 vCPUs (AMD EPYC 9755)."]}